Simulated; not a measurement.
{"material": "amorphous SiO₂/largely crystalline HfO₂ with an oxide layer of 50% Mg and 50% W, at 3.6×10¹⁴ cations/cm²", "family": "thinner and thicker dipole layers between amorphous silica and largely crystalline hafnia", "design": {"dopant": "Mg", "codopant": "W", "share": 50, "cations": 4}, "added_cations_1e14_per_cm2": {"Mg": 1.81, "W": 1.81}, "method": "Learned potentials made this structure. NEP89 quenched the two films, and PET-MAD relaxed them, and then, with every mass set to 25 u, melted the middle of the stack at 5000 K, held it at 3200 K for 4.5 ps, cooled it to 1400 K in 9 ps and then to 100 K, and relaxed it. r²SCAN at 500 eV (PAW, Γ point, dipole correction) then relaxed it for up to 12 steps, towards 0.12 eV/Å. Atoms tagged 0 stayed where the potentials put them, and those tagged 2 moved as one body. The undoped stacks' and crystalline oxides' values were calculated beforehand in the DFT code, with the same PAW files. A threshold shift is the vacuum step of a blank, which is the same stack with a layer of HfO₂, less this stack's. The blank's layer has as many cations as this one. What HSE06 adds to the blank is taken from a blank with eight. No cell was tested for whether bonds still join the silica to the hafnia.", "check_against_measurements": "At this dose the method failed its check. With La, Al and Y, mean shifts from the blank were 0.165 V off, where predicting no shift gives 0.166, though the three came out in the measured order. From the stack with no layer, which wasn't the check's zero, they were 0.05 V off. The measured values were interpolated or scaled from other doses, and the other elements and quantities are unchecked at this one. Measured with Mg alone, in other stacks: −0.2 V (Ritzenthaler et al., ICICDT 2015) and −0.5 V (Sato et al., VLSI Symposium 2008), both at unknown doses. No measured shift was compared for W.", "limits": "There is no silicon channel, gate metal or fixed charge, and the layer was put at the interface by hand. The potentials have no explicit long-range electrostatics. PET-MAD's energies favour large dipoles more than r²SCAN's do, so it probably exaggerates differences between layers. The slab's free faces can set its gap. The melt's height is fixed by an assumed volume for each oxide, which the added thickness mostly repeats.", "note": "This is one small glass. Its step scatters from glass to glass by 0.6 to 1.2 V, depending on the layer, so only the mean of many is a prediction. A state's shares are as the DFT code divides it among the atoms, and another division would give other shares.", "zero_of_the_shifts": "The blank only adds HfO₂ to HfO₂, which should shift nothing, yet its vacuum step lies 0.21 ± 0.05 V from that of the stack with no layer, for an unknown cause. So the zero of these shifts is unsure by about that much, and those from the blank were mostly more negative than the measured ones.", "threshold_shift_of_all_cells_V": {"mean": -0.209, "standard_error": 0.069, "cells": 128, "mean_from_the_stack_with_no_layer": 0.004}, "r2SCAN": {"vacuum_step_hafnia_less_silica_eV": -2.006, "slab_gap_eV": 2.697, "highest_filled_state_shares": {"Si": 0.04, "O": 0.95, "Hf": 0.0, "Mg": 0.01, "W": 0.0}, "lowest_empty_state_shares": {"Si": 0.01, "O": 0.4, "Hf": 0.07, "Mg": 0.0, "W": 0.52}, "threshold_shift_V": 0.294, "largest_force_left_eV_per_angstrom": 0.096, "dopants": {"Mg": {"effective_coordination_number": 2.94, "oxygen_bond_angstrom": 1.933, "share_of_its_oxygens_on_Si": 0.67, "share_of_its_oxygens_on_Hf": 0.5}, "W": {"effective_coordination_number": 4.34, "oxygen_bond_angstrom": 1.821, "share_of_its_oxygens_on_Si": 0.11, "share_of_its_oxygens_on_Hf": 0.78}}, "Si_O_Si_bridges": 43, "oxygens_on_one_Si": 10, "O_O_bonds": 0}, "structure_from_the_learned_potentials": {"cell_angstrom": [10.5, 10.5, 29.0], "elements": "Si O Si O O O O Si Si Si O Si Si O O O O O Si O O O Si Si O O Si O O Si Si O Si O O O O O Si O O Si O O O O O Si Si O O O O Si Si O O O O O O Si Si O O O O Si O Si O O O Hf Hf O Hf Hf O Hf Hf O O O O O O O O O Hf Hf Hf O O O O O O O Hf Hf Hf Hf O O O O Hf O O O Hf O O Hf O O O O O Hf O O O O O Hf O O O O Hf O Hf Hf Hf Hf O O O O O Hf O O Mg Mg O W O W O O O O", "tags": "111110010000110110011101010101100001001110000101001011000001110010111011222111211211211111222111121211121212111112122212112122121112111112111221111111111111", "positions_angstrom": [[6.592, 5.412, 9.979], [8.653, 0.536, 15.091], [1.819, 2.636, 10.741], [3.085, 3.076, 11.645], [7.282, 1.018, 9.975], [4.228, 0.771, 6.39], [3.615, 0.023, 8.745], [0.58, 6.638, 10.469], [8.544, 1.323, 6.506], [1.654, 8.799, 7.01], [7.317, 7.693, 6.487], [6.32, 3.353, 6.542], [8.622, 6.395, 12.111], [7.173, 3.872, 9.937], [10.498, 6.438, 8.931], [7.257, 5.904, 11.393], [9.08, 2.251, 13.278], [3.289, 8.769, 6.841], [4.272, 9.977, 7.36], [7.171, 8.488, 15.446], [1.061, 1.561, 14.095], [2.224, 7.711, 17.311], [1.027, 1.058, 6.221], [6.491, 2.419, 9.576], [3.034, 5.487, 8.407], [5.116, 2.305, 10.377], [7.544, 6.204, 7.13], [0.476, 8.208, 11.016], [8.376, 9.32, 8.37], [4.638, 2.596, 11.904], [1.316, 0.835, 15.532], [3.107, 3.1, 7.516], [0.102, 6.146, 7.351], [7.594, 2.522, 5.957], [7.888, 10.376, 6.09], [7.125, 0.457, 12.904], [9.104, 5.886, 6.823], [1.35, 9.315, 8.552], [0.206, 2.68, 13.258], [9.523, 10.244, 10.449], [9.993, 5.861, 11.41], [2.081, 4.222, 8.051], [1.308, 1.248, 7.827], [0.946, 4.78, 7.044], [2.177, 1.953, 5.443], [0.533, 2.731, 11.706], [8.712, 1.345, 8.15], [5.562, 10.423, 12.942], [7.343, 9.203, 7.09], [6.665, 4.953, 6.549], [8.559, 5.686, 13.598], [1.139, 9.95, 5.963], [5.288, 9.123, 12.127], [3.517, 6.25, 9.762], [8.544, 0.18, 9.274], [5.803, 9.532, 7.482], [6.145, 2.661, 8.02], [0.892, 7.412, 6.702], [7.179, 6.339, 8.709], [8.599, 8.02, 11.986], [1.514, 3.571, 9.449], [8.596, 0.682, 13.467], [2.012, 0.276, 8.938], [4.918, 3.121, 5.705], [3.761, 7.798, 9.859], [10.025, 1.533, 5.861], [1.861, 1.028, 10.347], [9.744, 9.105, 11.596], [2.091, 6.077, 10.696], [3.613, 2.255, 6.216], [4.965, 5.477, 10.111], [9.697, 10.088, 12.929], [2.033, 9.64, 21.708], [9.039, 7.969, 22.838], [0.3, 5.532, 21.23], [10.467, 5.833, 19.152], [9.027, 2.643, 20.664], [10.261, 5.629, 15.036], [9.048, 4.543, 21.735], [3.366, 6.106, 16.908], [5.578, 7.616, 19.076], [7.29, 6.724, 22.966], [9.777, 4.276, 16.546], [7.568, 0.969, 20.329], [5.537, 1.577, 22.412], [5.34, 7.255, 17.115], [7.08, 1.819, 17.124], [1.716, 6.146, 15.287], [4.547, 1.138, 12.637], [7.327, 3.53, 15.364], [3.78, 0.242, 22.245], [7.281, 0.241, 22.257], [5.536, 7.978, 22.832], [0.089, 8.867, 19.208], [3.82, 3.663, 20.194], [5.286, 10.077, 14.557], [1.867, 2.246, 18.641], [3.791, 9.164, 23.548], [4.468, 2.386, 16.75], [9.04, 1.573, 22.428], [0.195, 0.427, 18.51], [1.834, 8.15, 14.852], [3.532, 1.058, 18.074], [3.8, 5.536, 21.228], [3.784, 6.327, 19.128], [2.038, 1.577, 22.41], [7.327, 6.291, 19.343], [2.028, 7.07, 21.031], [9.194, 8.967, 15.747], [3.538, 1.119, 20.433], [6.06, 4.246, 18.058], [4.117, 8.955, 19.378], [2.14, 2.647, 20.7], [5.55, 4.55, 21.725], [9.254, 7.425, 16.978], [0.278, 0.239, 22.255], [5.53, 7.069, 21.026], [3.789, 6.722, 22.969], [4.753, 4.909, 15.792], [0.285, 9.159, 23.557], [2.052, 10.193, 18.448], [7.014, 0.306, 18.469], [7.279, 9.162, 23.557], [0.338, 3.616, 20.251], [2.049, 4.547, 21.727], [0.29, 6.718, 22.975], [7.291, 3.538, 20.301], [7.304, 5.534, 21.228], [9.423, 2.397, 18.486], [5.605, 3.553, 12.714], [0.183, 1.063, 20.416], [5.538, 9.642, 21.696], [8.816, 2.284, 16.412], [0.677, 9.794, 15.567], [0.504, 4.02, 18.172], [9.025, 7.513, 18.961], [5.512, 2.658, 20.63], [2.035, 7.972, 22.837], [2.777, 0.693, 16.127], [5.353, 9.986, 17.234], [0.332, 1.601, 16.603], [9.042, 7.066, 21.03], [9.033, 9.636, 21.711], [2.26, 8.277, 19.189], [2.321, 8.535, 13.107], [5.398, 1.423, 18.983], [3.553, 8.574, 11.597], [7.23, 4.129, 13.439], [7.273, 8.827, 18.954], [5.431, 8.8, 15.857], [0.299, 4.101, 13.964], [5.757, 3.589, 16.509], [2.19, 4.667, 17.519], [10.236, 7.665, 14.566], [3.922, 7.911, 15.274], [8.95, 10.347, 17.527]]}, "structure_after_r2SCAN": {"cell_angstrom": [10.5, 10.5, 29.0], "elements": "Si O Si O O O O Si Si Si O Si Si O O O O O Si O O O Si Si O O Si O O Si Si O Si O O O O O Si O O Si O O O O O Si Si O O O O Si Si O O O O O O Si Si O O O O Si O Si O O O Hf Hf O Hf Hf O Hf Hf O O O O O O O O O Hf Hf Hf O O O O O O O Hf Hf Hf Hf O O O O Hf O O O Hf O O Hf O O O O O Hf O O O O O Hf O O O O Hf O Hf Hf Hf Hf O O O O O Hf O O Mg Mg O W O W O O O O", "tags": "111110010000110110011101010101100001001110000101001011000001110010111011222111211211211111222111121211121212111112122212112122121112111112111221111111111111", "positions_angstrom": [[6.596, 5.426, 9.98], [8.564, 0.37, 15.016], [1.769, 2.631, 10.713], [3.018, 3.107, 11.617], [7.277, 1.028, 9.959], [4.228, 0.771, 6.39], [3.615, 0.023, 8.745], [0.608, 6.647, 10.449], [8.544, 1.323, 6.506], [1.654, 8.799, 7.01], [7.317, 7.693, 6.487], [6.32, 3.353, 6.542], [8.658, 6.437, 12.078], [7.183, 3.893, 9.934], [10.498, 6.438, 8.931], [7.267, 5.934, 11.404], [9.342, 2.214, 13.634], [3.289, 8.769, 6.841], [4.272, 9.977, 7.36], [7.301, 8.277, 15.214], [1.39, 1.63, 13.953], [2.389, 7.728, 17.026], [1.027, 1.058, 6.221], [6.494, 2.438, 9.582], [3.034, 5.487, 8.407], [5.137, 2.362, 10.431], [7.544, 6.204, 7.13], [0.509, 8.216, 10.986], [8.376, 9.32, 8.37], [4.604, 2.792, 11.91], [1.465, 0.803, 15.349], [3.107, 3.1, 7.516], [0.102, 6.146, 7.351], [7.594, 2.522, 5.957], [7.888, 10.376, 6.09], [7.264, 0.722, 12.738], [9.104, 5.886, 6.823], [1.35, 9.315, 8.552], [0.396, 2.727, 13.26], [9.561, 10.273, 10.421], [10.017, 5.881, 11.398], [2.081, 4.222, 8.051], [1.308, 1.248, 7.827], [0.946, 4.78, 7.044], [2.177, 1.953, 5.443], [0.458, 2.688, 11.666], [8.712, 1.345, 8.15], [5.693, 10.674, 12.771], [7.343, 9.203, 7.09], [6.665, 4.953, 6.549], [8.589, 5.783, 13.588], [1.139, 9.95, 5.963], [5.368, 9.562, 11.733], [3.524, 6.268, 9.748], [8.544, 0.18, 9.274], [5.803, 9.532, 7.482], [6.145, 2.661, 8.02], [0.892, 7.412, 6.702], [7.179, 6.339, 8.709], [8.616, 8.062, 11.929], [1.476, 3.567, 9.429], [8.687, 0.699, 13.436], [2.012, 0.276, 8.938], [4.918, 3.121, 5.705], [3.765, 7.816, 9.775], [10.025, 1.533, 5.861], [1.867, 1.023, 10.349], [9.79, 9.122, 11.543], [2.11, 6.085, 10.685], [3.613, 2.255, 6.216], [4.976, 5.512, 10.105], [9.768, 10.108, 12.878], [2.112, 9.546, 21.44], [9.118, 7.875, 22.571], [0.378, 5.438, 20.962], [10.547, 5.725, 18.897], [9.111, 2.539, 20.4], [10.38, 5.712, 14.928], [9.127, 4.449, 21.468], [3.416, 6.044, 16.583], [5.654, 7.539, 18.809], [7.368, 6.63, 22.698], [9.854, 4.222, 16.335], [7.702, 0.844, 20.063], [5.616, 1.482, 22.145], [5.396, 7.191, 16.852], [7.189, 1.801, 16.909], [1.886, 6.196, 15.058], [4.694, 1.436, 12.821], [7.328, 3.564, 15.213], [3.859, 0.147, 21.978], [7.36, 0.146, 21.989], [5.615, 7.883, 22.564], [0.196, 8.704, 18.984], [3.889, 3.572, 19.943], [5.54, 10.017, 14.3], [1.958, 2.129, 18.391], [3.87, 9.069, 23.281], [4.509, 2.227, 16.604], [9.118, 1.479, 22.161], [0.272, 0.348, 18.257], [1.992, 8.229, 14.625], [3.698, 0.775, 17.908], [3.878, 5.441, 20.961], [3.838, 6.298, 18.887], [2.117, 1.483, 22.143], [7.406, 6.192, 19.07], [2.107, 6.976, 20.764], [9.305, 8.896, 15.521], [3.632, 1.028, 20.169], [5.985, 4.097, 17.982], [4.212, 8.963, 19.046], [2.212, 2.548, 20.43], [5.628, 4.455, 21.458], [9.455, 7.23, 16.662], [0.357, 0.145, 21.988], [5.608, 6.975, 20.758], [3.868, 6.628, 22.701], [4.838, 4.779, 15.616], [0.364, 9.065, 23.289], [2.093, 10.095, 18.281], [7.161, 0.208, 18.207], [7.357, 9.068, 23.289], [0.418, 3.518, 19.994], [2.127, 4.453, 21.459], [0.368, 6.624, 22.707], [7.375, 3.427, 20.066], [7.383, 5.439, 20.96], [9.5, 2.273, 18.227], [5.442, 3.922, 12.624], [0.262, 0.963, 20.161], [5.617, 9.548, 21.429], [8.873, 2.327, 16.081], [0.737, 9.804, 15.331], [0.607, 3.861, 17.912], [9.137, 7.389, 18.679], [5.584, 2.576, 20.362], [2.114, 7.878, 22.569], [2.894, 0.454, 15.956], [5.506, 9.913, 16.954], [0.412, 1.578, 16.349], [9.121, 6.972, 20.763], [9.112, 9.542, 21.443], [2.344, 8.176, 18.934], [2.479, 8.743, 12.918], [5.539, 1.261, 18.782], [3.673, 8.823, 11.378], [6.948, 4.57, 13.506], [7.356, 8.719, 18.694], [5.581, 8.713, 15.574], [0.496, 4.192, 13.853], [5.783, 3.444, 16.409], [2.235, 4.638, 17.253], [10.419, 7.68, 14.298], [4.102, 7.855, 14.915], [9.086, 10.112, 17.329]]}, "run_times": ["melt and quench of 2 cells with the learned potential PET-MAD, 64 runs (156 atoms): 2,168 to 6,032 s each on 4 vCPUs (AMD EPYC, Intel Xeon).", "r²SCAN relaxation, 128 runs (156 atoms): 76 to 901 s each on 16 vCPUs (AMD EPYC, Intel Xeon).", "HSE06 single point, 4 runs (156 atoms): 387 to 695 s each on 16 vCPUs (AMD EPYC)."]}